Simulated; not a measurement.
{"material": "amorphous SiO₂/largely crystalline HfO₂ with an oxide layer of 75% Ba and 25% W", "family": "dipole layers between amorphous silica and largely crystalline hafnia", "design": {"dopant": "W", "codopant": "Ba", "share": 75}, "added_cations_1e14_per_cm2": {"Ba": 5.44, "W": 1.81}, "method": "Learned potentials made this structure. NEP89 quenched the two films, and PET-MAD relaxed them, and then, with every mass set to 25 u, melted the middle of the stack at 5000 K, held it at 3200 K for 4.5 ps, cooled it to 1400 K in 9 ps and then to 100 K, and relaxed it. r²SCAN at 500 eV (PAW, Γ point, dipole correction) then relaxed it for up to 12 steps, towards 0.12 eV/Å. Atoms tagged 0 stayed where the potentials put them, and those tagged 2 moved as one body. The undoped stacks' and crystalline oxides' values were calculated beforehand in the DFT code, with the same PAW files. A threshold shift is the vacuum step of a blank, which is the same stack with a layer of HfO₂, less this stack's.", "check_against_measurements": "This method missed its check: for six elements, differences between mean shifts were 0.32 V off, where 0.25 was allowed and predicting no change gives 0.44. That supports a large change's direction, and not its size. The other quantities are unchecked. No measured shift was compared for Ba. No measured shift was compared for W.", "limits": "There is no silicon channel, gate metal or fixed charge, and the layer was put at the interface by hand. The potentials have no explicit long-range electrostatics. PET-MAD's energies favour large dipoles more than r²SCAN's do, so it probably exaggerates differences between layers. The slab's free faces can set its gap. The melt's height is fixed by an assumed volume for each oxide, which the added thickness mostly repeats.", "note": "This is one small glass. Its step scatters from glass to glass by 0.6 to 1.2 V, depending on the layer, so only the mean of many is a prediction. A state's shares are as the DFT code divides it among the atoms, and another division would give other shares.", "zero_of_the_shifts": "The blank only adds HfO₂ to HfO₂, which should shift nothing, yet its vacuum step lies 0.26 ± 0.05 V from that of the stack with no layer, for an unknown cause. So the zero of these shifts is unsure by about that much, and those from the blank were mostly more negative than the measured ones.", "threshold_shift_of_all_cells_V": {"mean": -1.109, "standard_error": 0.077, "cells": 126, "mean_from_the_stack_with_no_layer": -0.844}, "r2SCAN": {"vacuum_step_hafnia_less_silica_eV": -1.261, "slab_gap_eV": 2.886, "highest_filled_state_shares": {"O": 0.95, "Si": 0.04, "Hf": 0.01, "Ba": 0.0, "W": 0.0}, "lowest_empty_state_shares": {"O": 0.39, "Si": 0.0, "Hf": 0.07, "Ba": 0.0, "W": 0.54}, "threshold_shift_V": -0.091, "largest_force_left_eV_per_angstrom": 0.093, "dopants": {"Ba": {"effective_coordination_number": 5.22, "oxygen_bond_angstrom": 2.695, "share_of_its_oxygens_on_Si": 0.25, "share_of_its_oxygens_on_Hf": 0.67}, "W": {"effective_coordination_number": 4.85, "oxygen_bond_angstrom": 1.859, "share_of_its_oxygens_on_Si": 0.0, "share_of_its_oxygens_on_Hf": 0.82}}, "Si_O_Si_bridges": 47, "oxygens_on_one_Si": 3, "O_O_bonds": 0}, "structure_from_the_learned_potentials": {"cell_angstrom": [10.5, 10.5, 30.0], "elements": "O O O O Si O O Si O Si O Si O O O O O Si Si O O Si Si Si O Si O O O Si O O O Si Si O O O Si O Si O O Si O Si O O Si O O O O O Si O O O O O O Si O Si Si O O O Si O O Si O O Hf O O O O O Hf O Hf Hf O O O Hf Hf O Hf Hf O O Hf Hf O O O O O O O O O Hf O O Hf Hf O O O O O O O Hf O O O Hf Hf Hf O Hf Hf O O O Hf O O O Hf O O O Hf O Hf O Hf O Ba O O O O O Ba O Ba O O Ba Ba O O W O Ba O W", "tags": "11101010110011101010101001111111010100000111000000000001100111001111000111221212221211212222211111112212122121221211212111211122221221122111212211111111111111111111", "positions_angstrom": [[0.37, 5.143, 11.2], [8.087, 8.445, 9.797], [9.451, 2.166, 12.287], [5.884, 2.443, 5.643], [9.733, 1.366, 10.875], [0.564, 1.267, 5.558], [4.563, 2.27, 11.99], [8.22, 1.629, 8.443], [8.958, 6.067, 9.44], [2.047, 5.287, 10.618], [4.979, 0.571, 7.409], [3.121, 4.092, 7.826], [4.72, 7.795, 12.889], [0.363, 8.98, 9.726], [9.647, 7.553, 11.592], [8.508, 2.124, 5.404], [5.576, 5.389, 12.285], [9.2, 8.319, 6.021], [1.566, 8.07, 9.132], [8.0, 7.351, 5.414], [5.706, 0.91, 10.032], [5.835, 0.018, 8.662], [4.556, 6.604, 11.82], [1.862, 1.843, 8.921], [3.276, 1.653, 5.774], [4.395, 7.901, 9.152], [6.576, 3.408, 10.873], [3.084, 4.819, 9.295], [8.244, 5.367, 11.774], [9.521, 5.992, 10.98], [7.303, 3.587, 13.334], [1.448, 6.577, 9.649], [7.012, 6.582, 7.692], [6.909, 4.517, 12.038], [3.934, 6.487, 6.313], [3.028, 8.645, 9.605], [9.583, 1.3, 7.64], [5.411, 6.386, 5.619], [4.66, 1.943, 6.593], [0.157, 7.94, 5.371], [6.974, 6.236, 6.09], [8.501, 1.913, 9.976], [3.024, 1.746, 10.038], [8.06, 2.129, 13.25], [1.915, 0.639, 7.829], [9.534, 1.0, 6.037], [1.792, 3.168, 7.958], [2.84, 7.321, 5.454], [8.152, 7.243, 8.652], [7.395, 0.229, 8.255], [2.162, 9.77, 5.568], [4.149, 7.168, 7.755], [7.429, 4.682, 5.772], [3.195, 5.057, 6.538], [1.643, 8.293, 5.951], [2.297, 1.627, 12.863], [2.98, 6.183, 11.737], [9.048, 9.944, 5.769], [7.467, 2.858, 7.685], [5.032, 6.974, 10.304], [2.334, 3.825, 11.47], [5.96, 1.947, 11.227], [4.41, 3.12, 7.682], [1.981, 0.748, 6.184], [2.944, 2.356, 11.578], [0.558, 1.658, 10.001], [5.543, 8.995, 8.899], [9.388, 10.294, 11.275], [7.337, 3.072, 6.077], [9.196, 7.953, 7.623], [1.437, 8.235, 7.548], [9.507, 8.826, 10.568], [5.591, 3.421, 18.809], [0.528, 0.728, 20.592], [2.254, 0.532, 24.201], [0.501, 6.931, 24.625], [2.401, 0.788, 18.815], [2.257, 9.779, 22.617], [7.665, 0.344, 20.037], [5.755, 9.786, 22.613], [9.253, 0.534, 24.199], [5.754, 7.259, 22.814], [1.545, 10.026, 17.159], [5.754, 0.536, 24.197], [9.477, 3.066, 18.775], [3.905, 2.558, 16.905], [5.754, 2.009, 22.807], [3.285, 4.428, 16.996], [7.505, 8.373, 23.097], [7.505, 4.491, 24.57], [5.754, 5.786, 24.202], [0.506, 3.119, 23.099], [4.005, 4.49, 24.573], [0.551, 3.224, 20.995], [7.274, 7.345, 19.344], [0.563, 1.824, 18.806], [7.257, 8.507, 20.992], [2.813, 6.4, 20.488], [7.412, 6.85, 17.353], [5.39, 0.576, 18.433], [0.504, 4.489, 24.57], [9.255, 7.254, 22.804], [0.902, 1.423, 16.747], [7.507, 6.933, 24.624], [7.5, 3.255, 21.01], [7.505, 3.123, 23.096], [2.254, 7.252, 22.811], [4.134, 0.731, 20.671], [4.003, 8.371, 23.101], [9.288, 4.229, 20.413], [7.504, 9.741, 24.572], [0.503, 9.738, 24.567], [0.947, 8.436, 16.238], [2.254, 2.002, 22.809], [2.613, 8.757, 18.783], [3.998, 8.626, 20.937], [4.002, 6.932, 24.629], [4.078, 2.058, 19.032], [9.255, 2.005, 22.809], [5.363, 7.788, 16.023], [2.296, 3.519, 18.758], [1.989, 4.54, 20.5], [4.004, 3.122, 23.099], [5.932, 4.4, 20.462], [7.775, 5.525, 19.951], [2.218, 10.034, 20.548], [2.254, 5.782, 24.202], [5.754, 4.537, 22.615], [4.004, 1.682, 24.625], [4.005, 9.74, 24.574], [5.122, 9.566, 16.938], [7.503, 1.683, 24.622], [9.252, 9.782, 22.614], [5.53, 8.566, 18.845], [5.857, 10.102, 20.399], [9.255, 4.531, 22.613], [0.504, 1.68, 24.628], [0.648, 8.708, 20.965], [9.446, 9.782, 20.276], [9.05, 8.168, 19.101], [9.254, 5.785, 24.196], [4.723, 5.252, 15.767], [0.505, 8.368, 23.096], [2.256, 4.531, 22.618], [10.309, 6.572, 17.489], [5.346, 6.298, 19.837], [3.977, 3.541, 20.846], [7.297, 6.446, 14.526], [6.9, 1.222, 12.426], [0.31, 5.47, 19.825], [2.994, 7.285, 14.85], [10.274, 10.437, 18.423], [0.593, 2.766, 14.458], [1.808, 4.785, 15.857], [3.35, 9.99, 16.174], [7.534, 1.932, 17.307], [6.883, 8.864, 13.645], [7.192, 4.418, 16.374], [8.538, 1.682, 14.679], [6.464, 5.986, 15.996], [3.399, 6.36, 17.924], [4.39, 1.609, 14.587], [6.19, 0.015, 15.659], [3.805, 7.375, 19.412]]}, "structure_after_r2SCAN": {"cell_angstrom": [10.5, 10.5, 30.0], "elements": "O O O O Si O O Si O Si O Si O O O O O Si Si O O Si Si Si O Si O O O Si O O O Si Si O O O Si O Si O O Si O Si O O Si O O O O O Si O O O O O O Si O Si Si O O O Si O O Si O O Hf O O O O O Hf O Hf Hf O O O Hf Hf O Hf Hf O O Hf Hf O O O O O O O O O Hf O O Hf Hf O O O O O O O Hf O O O Hf Hf Hf O Hf Hf O O O Hf O O O Hf O O O Hf O Hf O Hf O Ba O O O O O Ba O Ba O O Ba Ba O O W O Ba O W", "tags": "11101010110011101010101001111111010100000111000000000001100111001111000111221212221211212222211111112212122121221211212111211122221221122111212211111111111111111111", "positions_angstrom": [[0.418, 5.13, 11.163], [8.094, 8.427, 9.811], [9.475, 2.113, 12.264], [5.884, 2.443, 5.643], [9.752, 1.328, 10.854], [0.564, 1.267, 5.558], [4.565, 2.233, 11.997], [8.22, 1.629, 8.443], [9.004, 6.073, 9.401], [2.093, 5.267, 10.618], [4.979, 0.571, 7.409], [3.121, 4.092, 7.826], [4.841, 7.759, 12.797], [0.392, 8.956, 9.73], [9.662, 7.514, 11.581], [8.508, 2.124, 5.404], [5.64, 5.347, 12.219], [9.2, 8.319, 6.021], [1.607, 8.066, 9.129], [8.0, 7.351, 5.414], [5.665, 0.881, 10.027], [5.835, 0.018, 8.662], [4.639, 6.568, 11.743], [1.862, 1.843, 8.921], [3.276, 1.653, 5.774], [4.424, 7.905, 9.135], [6.572, 3.356, 10.819], [3.103, 4.801, 9.295], [8.284, 5.294, 11.688], [9.559, 5.955, 10.937], [7.349, 3.498, 13.262], [1.509, 6.578, 9.657], [7.012, 6.582, 7.692], [6.956, 4.446, 11.984], [3.934, 6.487, 6.313], [3.065, 8.651, 9.607], [9.583, 1.3, 7.64], [5.411, 6.386, 5.619], [4.66, 1.943, 6.593], [0.157, 7.94, 5.371], [6.974, 6.236, 6.09], [8.52, 1.891, 9.973], [3.052, 1.762, 9.999], [8.068, 2.03, 13.188], [1.915, 0.639, 7.829], [9.534, 1.0, 6.037], [1.792, 3.168, 7.958], [2.84, 7.321, 5.454], [8.152, 7.243, 8.652], [7.395, 0.229, 8.255], [2.162, 9.77, 5.568], [4.149, 7.168, 7.755], [7.429, 4.682, 5.772], [3.195, 5.057, 6.538], [1.643, 8.293, 5.951], [2.271, 1.477, 12.728], [3.057, 6.153, 11.721], [9.048, 9.944, 5.769], [7.467, 2.858, 7.685], [5.084, 6.926, 10.226], [2.372, 3.806, 11.484], [5.948, 1.914, 11.212], [4.41, 3.12, 7.682], [1.981, 0.748, 6.184], [2.957, 2.326, 11.549], [0.575, 1.636, 9.991], [5.575, 8.986, 8.877], [9.414, 10.256, 11.264], [7.337, 3.072, 6.077], [9.196, 7.953, 7.623], [1.437, 8.235, 7.548], [9.533, 8.794, 10.553], [5.803, 2.919, 18.543], [0.774, 0.187, 20.354], [2.516, -0.01, 23.933], [0.764, 6.388, 24.357], [2.642, 0.253, 18.565], [2.519, 9.236, 22.348], [7.914, -0.188, 19.781], [6.017, 9.244, 22.345], [9.515, -0.009, 23.931], [6.016, 6.717, 22.546], [1.729, 9.47, 16.932], [6.016, -0.006, 23.929], [9.732, 2.536, 18.498], [4.155, 2.01, 16.644], [6.016, 1.467, 22.539], [3.575, 3.898, 16.743], [7.767, 7.83, 22.829], [7.767, 3.948, 24.302], [6.016, 5.243, 23.934], [0.768, 2.576, 22.831], [4.267, 3.947, 24.305], [0.811, 2.68, 20.715], [7.53, 6.819, 19.092], [0.806, 1.287, 18.575], [7.526, 7.982, 20.734], [3.051, 5.874, 20.231], [7.654, 6.49, 17.096], [5.611, 0.047, 18.215], [0.766, 3.946, 24.302], [9.517, 6.712, 22.536], [1.122, 0.882, 16.51], [7.769, 6.39, 24.356], [7.756, 2.725, 20.735], [7.767, 2.58, 22.828], [2.516, 6.709, 22.543], [4.366, 0.197, 20.441], [4.265, 7.828, 22.833], [9.544, 3.688, 20.14], [7.767, 9.198, 24.304], [0.765, 9.196, 24.299], [1.114, 7.899, 16.007], [2.516, 1.459, 22.541], [2.878, 8.215, 18.527], [4.262, 8.08, 20.686], [4.264, 6.389, 24.361], [4.295, 1.528, 18.804], [9.517, 1.462, 22.541], [5.562, 7.27, 15.84], [2.561, 2.986, 18.502], [2.242, 4.014, 20.237], [4.266, 2.58, 22.83], [6.191, 3.873, 20.198], [8.034, 4.973, 19.629], [2.463, 9.498, 20.294], [2.516, 5.24, 23.934], [6.016, 3.995, 22.347], [4.266, 1.139, 24.357], [4.268, 9.197, 24.306], [5.316, 9.051, 16.725], [7.765, 1.141, 24.354], [9.514, 9.24, 22.346], [5.781, 8.038, 18.607], [6.107, 9.575, 20.151], [9.517, 3.989, 22.345], [0.766, 1.137, 24.36], [0.91, 8.164, 20.703], [9.687, 9.226, 20.035], [9.321, 7.606, 18.876], [9.516, 5.242, 23.928], [5.03, 4.719, 15.552], [0.767, 7.825, 22.828], [2.518, 3.988, 22.35], [10.472, 5.995, 17.213], [5.611, 5.775, 19.624], [4.236, 2.99, 20.593], [7.537, 6.09, 14.294], [6.902, 1.154, 12.361], [0.562, 4.925, 19.556], [3.148, 6.805, 14.669], [10.534, 9.875, 18.204], [0.635, 2.398, 14.452], [2.058, 4.302, 15.673], [3.536, 9.419, 15.941], [7.653, 1.503, 17.105], [7.163, 8.512, 13.487], [7.594, 4.078, 16.196], [8.534, 1.482, 14.583], [6.727, 5.563, 15.757], [3.696, 5.811, 17.687], [4.368, 0.938, 14.341], [6.357, -0.483, 15.452], [4.074, 6.838, 19.167]]}, "run_times": ["melt and quench of 2 cells with the learned potential PET-MAD, 64 runs (164 atoms): 1,806 to 5,911 s each on 4 vCPUs (AMD EPYC, Intel Xeon).", "r²SCAN relaxation, 127 runs (164 atoms): 127 to 850 s each on 16 vCPUs (AMD EPYC, Intel Xeon).", "HSE06 single point, 4 runs (164 atoms): 457 to 719 s each on 16 vCPUs (AMD EPYC)."]}